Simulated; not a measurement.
{"formula": "Zn3Ta2O8", "space_group": "C2/c", "property": "elastic stiffness", "method": {"name": "r²SCAN, from the stresses under strains of about 1% with the atoms relaxed, at 0 K", "program": "dft", "known_error": "In our tests of r²SCAN on semiconductors and insulators without moments, the bulk modulus was typically 6% from the measured one (167 crystals), and the shear modulus 4%, mostly too high (57)."}, "notes": ["The constants are the independent ones, in Voigt's notation, with x along a and y in the plane of a and b.", "The first three moduli are a polycrystal's, as Hill's means of Reuss's and Voigt's bounds, and they give the sound speeds and the Debye temperature. The hydrostatic bulk modulus is a single crystal's, in the limit of zero pressure. The minimum conductivity is Cahill's estimate of what vibrations alone would carry in the same solid fully disordered, at high temperature, and isn't the crystal's.", "An elastically stable crystal can still have unstable vibrations.", "The values leave out spin–orbit coupling.", "The remaining notes are on the crystal's structure and ground state.", "In a wide-gap oxide of Ti, V, Nb, Ta, Mo or W, the gap in r²SCAN is typically 0 to 15% below the measured edge of absorption, by our tests."], "structure": {"cell": {"a": 8.865, "b": 8.411, "c": 9.504, "beta": 116.09}, "sites": [["Zn", "4e", 0, 0.2378, 0.25], ["Zn", "8f", 0.1579, 0.4778, 0.9954], ["Ta", "8f", 0.0813, 0.1424, 0.6272], ["O", "8f", 0.0401, 0.1014, 0.1045], ["O", "8f", 0.0547, 0.3639, 0.5905], ["O", "8f", 0.15, 0.1345, 0.8552], ["O", "8f", 0.1968, 0.3767, 0.3548]], "relaxed_in": "r²SCAN", "starting_structure": "a calculated one from the Materials Project"}, "values": {"bulk_modulus_GPa": 133, "shear_modulus_GPa": 45.8, "young_modulus_GPa": 123, "poisson_ratio": 0.35, "elastically_stable": true, "elastic_constants_GPa": {"C11": 240, "C12": 120, "C13": 109, "C22": 169, "C23": 106, "C33": 155, "C44": 61.8, "C55": 55.3, "C66": 54.8, "C15": -9.1, "C25": 8.2, "C35": -20.1, "C46": -0.9}, "density_g_per_cm3": 7.16, "hydrostatic_bulk_modulus_GPa": 129, "bulk_modulus_bounds_GPa": [129, 137], "shear_modulus_bounds_GPa": [42.1, 49.6], "universal_anisotropy_index": 0.96, "bulk_over_shear_modulus": 2.91, "young_moduli_along_x_y_z_GPa": [141, 75.5, 72.0], "linear_compressibilities_along_x_y_z_per_TPa": [1.1, 2.48, 4.14], "longitudinal_sound_speed_km_per_s": 5.21, "transverse_sound_speed_km_per_s": 2.53, "mean_sound_speed_km_per_s": 2.84, "debye_temperature_K": 367, "minimum_lattice_thermal_conductivity_W_per_m_K": 1.1}, "ground_state": {"method": "r²SCAN", "program": "dft", "energy_above_hull_meV_per_atom": 0, "magnetic_order": "none"}, "run_times": {"this_property": ["r²SCAN relaxation in a fixed cell for the elastic constants, 9 runs (26 atoms, 75 k-points): from 13 s (2 steps) to 2.2 min (6 steps) on 16 vCPUs, summing to 10 min."]}}